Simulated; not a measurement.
{"series": "Knocking Mg, kicked with one shared ligand, off bare MgO(100), along the normal, after a modification (1 in the cell, or 0.7 per nm²)", "what_changes": "the modifier, and with it the site", "about": "These values are gathered from the members' own records, and the series may have further members that aren't given here. A pair of members is compared in the methods that have both. The methods disagree on it if two put it in opposite orders, each by more than any stated margin, and it's otherwise too close to tell if one is within that margin. Signs are counted likewise. A percentage is null where the mean size is within the margin. Agreement between methods doesn't show that they're right.", "quantities": [{"quantity": "the least kick that takes it off, in eV", "methods_and_checks": ["Molecular dynamics in r²SCAN in VASP, on few k-points, with each threshold found to within 3%. Where surfaces are compared, each has one site, chosen for its few bonds to the host, and beside a foreign atom if any is. It needn't be the easiest site. A group's atoms all get the same velocity, and the threshold for a recoil of just one of them could be quite different. A sample was searched again in other functionals. Three thresholds in r²SCAN were checked against electron-beam damage. A threshold's largest part is the energy to free an atom, which was checked by 24 elements' cohesive energies, without zero-point or spin–orbit terms. In r²SCAN those are a mean of 0.36 eV (6%) off, and the differences between elements 0.51 eV (25%), of which 94% have the right sign. The three thresholds meet the marks that were set beforehand, and those differences miss theirs, of 20%. Neither check has a surface of this sort, so it's unchecked."], "members": [{"member": "O replaced by 2 Cl: MgCl from atom 65, with 7 bonds to Mg and O", "r²SCAN": 14.8}, {"member": "O replaced by 2 F: MgF from atom 68, with 6 bonds to F, Mg and O", "r²SCAN": 11.4}]}, {"quantity": "the frozen removal energy, in eV", "methods_and_checks": ["In VASP, on few k-points. The energy to take the kicked atoms far away with every atom frozen, theirs and the slab's, as single points on the r²SCAN structure. The slab and the free atoms are each neutral, and each the lowest that a few starting spins led to. The other methods start from r²SCAN's electronic states, and only rVV10 has long-range dispersion. Nothing relaxes, so it's more than a desorption energy. It can't be measured."], "members": [{"member": "O replaced by 2 Cl: MgCl from atom 65, with 7 bonds to Mg and O", "r²SCAN": 10.63, "r²SCAN+rVV10": 10.9, "PBEsol": 10.16, "RPBE": 8.84, "HSE06": 10.64}, {"member": "O replaced by 2 F: MgF from atom 68, with 6 bonds to F, Mg and O", "r²SCAN": 9.16, "r²SCAN+rVV10": 9.34, "PBEsol": 8.71, "RPBE": 7.66, "HSE06": 9.23}], "agreement": {"margin": 0.1, "all methods": {"on_each_member's_sign": {"agree": 2, "disagree": 0}, "on_each_pair's_order": {"agree": 1, "disagree": 0}}, "r²SCAN+rVV10 against r²SCAN": {"on_each_member's_sign": {"agree": 2, "disagree": 0}, "on_each_pair's_order": {"agree": 1, "disagree": 0}, "mean_difference": 0.225, "mean_absolute_difference_as_percent_of_the_mean_size": 2.3, "mean_absolute_difference_in_changes_between_members_as_percent_of_their_mean_size": 6.1}, "PBEsol against r²SCAN": {"on_each_member's_sign": {"agree": 2, "disagree": 0}, "on_each_pair's_order": {"agree": 1, "disagree": 0}, "mean_difference": -0.46, "mean_absolute_difference_as_percent_of_the_mean_size": 4.6, "mean_absolute_difference_in_changes_between_members_as_percent_of_their_mean_size": 1.4}, "RPBE against r²SCAN": {"on_each_member's_sign": {"agree": 2, "disagree": 0}, "on_each_pair's_order": {"agree": 1, "disagree": 0}, "mean_difference": -1.65, "mean_absolute_difference_as_percent_of_the_mean_size": 16.6, "mean_absolute_difference_in_changes_between_members_as_percent_of_their_mean_size": 19.7}, "HSE06 against r²SCAN": {"on_each_member's_sign": {"agree": 2, "disagree": 0}, "on_each_pair's_order": {"agree": 1, "disagree": 0}, "mean_difference": 0.04, "mean_absolute_difference_as_percent_of_the_mean_size": 0.4, "mean_absolute_difference_in_changes_between_members_as_percent_of_their_mean_size": 4.1}}}]}